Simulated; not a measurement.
{"material": "amorphous Si₀.₈La₀.₂O₁.₃₈N₀.₃₅ on GaN", "family": "amorphous insulators on GaN and silicon carbide", "design": {"channel": "GaN", "host": "Si", "guest": "La", "share": 0.2, "nitrogen": 0.2}, "what": "one periodic stack of amorphous Si₀.₈La₀.₂O₁.₃₈N₀.₃₅ and GaN(0001), with two interfaces", "formula": "Ga120La9H18N137O69Si36", "method": "Quenched from the melt with the learned potential PET-MAD, and partly relaxed in r²SCAN with the channel's inner planes held. The barriers use this stack's line-up, HSE06 edges for the channel, and dielectric-dependent PBE0 edges for the vibrating glass. The channel is two mirrored halves, whose backs are capped with hydrogen and face each other across a gap.", "check_against_measurements": {"summary": "Barriers for holes were compared with 18 photoemission values from three groups, mostly of simple oxides on GaN. A change of insulator within one group's values was 0.63 eV off, against 1.03 eV for predicting no change, but among the metal oxides alone it was hardly better than predicting no change. Barriers for electrons failed the same check (1.6 eV off, no better than no change), and oxynitrides, the interface's own dipole and the other properties are unchecked.", "properties": {"barrier for holes": {"bar": "missed, with an error in a change of 0.63 eV, where 0.5 was allowed and predicting no change gives 1.03", "least_change_taken_as_resolved": "0.65 eV"}}, "failed": {"barrier for electrons": "an error in a change of 1.63 eV, against a bar of 0.50 and 1.60 for predicting no change"}}, "known_limit": "Against 12 measured cases on GaN and SiC, ten of this method's conduction edges were within about 0.8 eV, as often high as low. MgO's was about 3 eV too low, and that of an oxide of Al and Ti 1.5 eV too high. So a change in the barrier for electrons between insulators was no better than predicting none.", "caveats": ["By our own rule, a cell is partly crystallised if its cations' strongest Bragg peak is over half a perfect crystal's. Glassy ones have 0.15 to 0.4 of it, and some lie between.", "The hybrid's gaps of these glasses can miss those of real films by about 2 eV either way. Silica's is 9.9 eV against a measured 8.9 (Afanas'ev and Stesmans, 2000), and MgO's barriers on GaN are 2.3 eV for holes and 0.1 for electrons, against a measured 1.2 and 2.8 (Supardan and colleagues, 2019)."], "against_photoemission": "This very pair wasn't compared. In the check's SiO₂ on GaN, the barrier for holes is within 0.1 eV of the median of 2 series of measurements (whose values span 1.2 eV). Nitrogen moves the valence edge, and this design may miss by another amount.", "quench_ps": 13.8, "partly_crystallised": false, "strongest_bragg_peak_of_the_cations": 0.163, "barriers_ev": {"electrons": 3.114, "holes": 0.274}, "r2scan_gap_at_one_k_point_ev": 1.22, "largest_force_left_ev_angstrom": 0.098, "structure_from_learned_potential": {"lattice_angstrom": [[9.567, 5.524, 0.0], [-9.567, 5.524, 0.0], [0.0, 0.0, 47.726]], "sites_fractional": [["Ga", 0.0036, 0.5054, 0.5886], ["Ga", 0.1714, 0.834, 0.5859], ["Ga", 0.0076, 0.0034, 0.5905], ["Ga", 0.1736, 0.3329, 0.5857], ["Ga", 0.3447, 0.6624, 0.589], ["Ga", 0.3382, 0.1639, 0.584], ["Ga", 0.5079, 0.4966, 0.5853], ["Ga", 0.6849, 0.8255, 0.5955], ["Ga", 0.5038, 0.9954, 0.5834], ["Ga", 0.6723, 0.3329, 0.5831], ["Ga", 0.8315, 0.6738, 0.5882], ["Ga", 0.8341, 0.1654, 0.5872], ["N", 0.1759, 0.6668, 0.5757], ["N", 0.3388, 0.9988, 0.5724], ["N", 0.1708, 0.1649, 0.574], ["N", 0.3381, 0.4961, 0.5734], ["N", 0.5071, 0.829, 0.5756], ["N", 0.5017, 0.3298, 0.572], ["N", 0.6631, 0.664, 0.5723], ["N", 0.8389, 0.9988, 0.577], ["N", 0.6702, 0.1634, 0.5723], ["N", 0.8389, 0.5071, 0.5744], ["N", 0.0049, 0.8368, 0.575], ["N", 0.0035, 0.3346, 0.5763], ["Ga", 0.1688, 0.6666, 0.5339], ["Ga", 0.334, 0.9995, 0.5319], ["Ga", 0.1659, 0.1654, 0.533], ["Ga", 0.3345, 0.5002, 0.5329], ["Ga", 0.5015, 0.8307, 0.5344], ["Ga", 0.4999, 0.3337, 0.5318], ["Ga", 0.6662, 0.6676, 0.5328], ["Ga", 0.8327, 0.9975, 0.535], ["Ga", 0.6671, 0.1658, 0.5319], ["Ga", 0.835, 0.5029, 0.5333], ["Ga", 1.0, 0.8341, 0.5338], ["Ga", 0.0, 0.3336, 0.5337], ["N", 0.0, 0.5, 0.5201], ["N", 0.1667, 0.8333, 0.5201], ["N", 0.0, 0.0, 0.5201], ["N", 0.1667, 0.3333, 0.5201], ["N", 0.3333, 0.6667, 0.5201], ["N", 0.3333, 0.1667, 0.5201], ["N", 0.5, 0.5, 0.5201], ["N", 0.6667, 0.8333, 0.5201], ["N", 0.5, 0.0, 0.5201], ["N", 0.6667, 0.3333, 0.5201], ["N", 0.8333, 0.6667, 0.5201], ["N", 0.8333, 0.1667, 0.5201], ["Ga", 0.0, 0.5, 0.4791], ["Ga", 0.1667, 0.8333, 0.4791], ["Ga", 0.0, 0.0, 0.4791], ["Ga", 0.1667, 0.3333, 0.4791], ["Ga", 0.3333, 0.6667, 0.4791], ["Ga", 0.3333, 0.1667, 0.4791], ["Ga", 0.5, 0.5, 0.4791], ["Ga", 0.6667, 0.8333, 0.4791], ["Ga", 0.5, 0.0, 0.4791], ["Ga", 0.6667, 0.3333, 0.4791], ["Ga", 0.8333, 0.6667, 0.4791], ["Ga", 0.8333, 0.1667, 0.4791], ["N", 0.1667, 0.6667, 0.4656], ["N", 0.3333, 1.0, 0.4656], ["N", 0.1667, 0.1667, 0.4656], ["N", 0.3333, 0.5, 0.4656], ["N", 0.5, 0.8333, 0.4656], ["N", 0.5, 0.3333, 0.4656], ["N", 0.6667, 0.6667, 0.4656], ["N", 0.8333, 1.0, 0.4656], ["N", 0.6667, 0.1667, 0.4656], ["N", 0.8333, 0.5, 0.4656], ["N", 0.0, 0.8333, 0.4656], ["N", 1.0, 0.3333, 0.4656], ["Ga", 0.1667, 0.6667, 0.4246], ["Ga", 0.3333, 1.0, 0.4246], ["Ga", 0.1667, 0.1667, 0.4246], ["Ga", 0.3333, 0.5, 0.4246], ["Ga", 0.5, 0.8333, 0.4246], ["Ga", 0.5, 0.3333, 0.4246], ["Ga", 0.6667, 0.6667, 0.4246], ["Ga", 0.8333, 1.0, 0.4246], ["Ga", 0.6667, 0.1667, 0.4246], ["Ga", 0.8333, 0.5, 0.4246], ["Ga", 0.0, 0.8333, 0.4246], ["Ga", 1.0, 0.3333, 0.4246], ["N", 0.0, 0.5, 0.4112], ["N", 0.1667, 0.8333, 0.4112], ["N", 0.0, 0.0, 0.4112], ["N", 0.1667, 0.3333, 0.4112], ["N", 0.3333, 0.6667, 0.4112], ["N", 0.3333, 0.1667, 0.4112], ["N", 0.5, 0.5, 0.4112], ["N", 0.6667, 0.8333, 0.4112], ["N", 0.5, 0.0, 0.4112], ["N", 0.6667, 0.3333, 0.4112], ["N", 0.8333, 0.6667, 0.4112], ["N", 0.8333, 0.1667, 0.4112], ["Ga", 0.0, 0.5, 0.3702], ["Ga", 0.1667, 0.8333, 0.3702], ["Ga", 0.0, 0.0, 0.3702], ["Ga", 0.1667, 0.3333, 0.3702], ["Ga", 0.3333, 0.6667, 0.3702], ["Ga", 0.3333, 0.1667, 0.3702], ["Ga", 0.5, 0.5, 0.3702], ["Ga", 0.6667, 0.8333, 0.3702], ["Ga", 0.5, 0.0, 0.3702], ["Ga", 0.6667, 0.3333, 0.3702], ["Ga", 0.8333, 0.6667, 0.3702], ["Ga", 0.8333, 0.1667, 0.3702], ["N", 0.1667, 0.6667, 0.3568], ["N", 0.3333, 1.0, 0.3568], ["N", 0.1667, 0.1667, 0.3568], ["N", 0.3333, 0.5, 0.3568], ["N", 0.5, 0.8333, 0.3568], ["N", 0.5, 0.3333, 0.3568], ["N", 0.6667, 0.6667, 0.3568], ["N", 0.8333, 1.0, 0.3568], ["N", 0.6667, 0.1667, 0.3568], ["N", 0.8333, 0.5, 0.3568], ["N", 0.0, 0.8333, 0.3568], ["N", 1.0, 0.3333, 0.3568], ["H", 0.3333, 1.0, 0.3354], ["H", 0.1667, 0.1667, 0.3354], ["H", 0.3333, 0.5, 0.3354], ["H", 0.5, 0.8333, 0.3354], ["H", 0.6667, 0.6667, 0.3354], ["H", 0.6667, 0.1667, 0.3354], ["H", 0.8333, 0.5, 0.3354], ["H", 0.0, 0.8333, 0.3354], ["H", 1.0, 0.3333, 0.3354], ["Ga", 0.9965, 0.5014, 0.0033], ["Ga", 0.1644, 0.8366, 0.0002], ["Ga", 0.9928, 0.0016, 0.0004], ["Ga", 0.1661, 0.3299, 0.0072], ["Ga", 0.3255, 0.6604, 0.9998], ["Ga", 0.3341, 0.1599, 0.9985], ["Ga", 0.4968, 0.4961, 0.0016], ["Ga", 0.6553, 0.8465, 0.9978], ["Ga", 0.511, 0.9915, 0.9988], ["Ga", 0.6604, 0.331, 0.001], ["Ga", 0.8324, 0.6647, 0.9994], ["Ga", 0.8326, 0.1715, 0.9979], ["N", 0.1629, 0.6689, 0.0133], ["N", 0.341, 0.9978, 0.012], ["N", 0.1682, 0.1635, 0.014], ["N", 0.3303, 0.4986, 0.0145], ["N", 0.4857, 0.8192, 0.0156], ["N", 0.4942, 0.3278, 0.0145], ["N", 0.6644, 0.6729, 0.0102], ["N", 0.8291, 0.0039, 0.013], ["N", 0.6668, 0.1681, 0.0132], ["N", 0.8285, 0.4965, 0.0147], ["N", 0.9955, 0.8341, 0.0135], ["N", 0.9998, 0.3333, 0.014], ["Ga", 0.1675, 0.6682, 0.0545], ["Ga", 0.3356, 0.0001, 0.0535], ["Ga", 0.1675, 0.1645, 0.0552], ["Ga", 0.3346, 0.5019, 0.0554], ["Ga", 0.4987, 0.8319, 0.0551], ["Ga", 0.499, 0.3318, 0.0548], ["Ga", 0.6671, 0.6691, 0.0531], ["Ga", 0.8324, 0.0003, 0.0539], ["Ga", 0.6665, 0.1666, 0.054], ["Ga", 0.8319, 0.4995, 0.0551], ["Ga", 0.9993, 0.833, 0.0542], ["Ga", 0.9979, 0.3322, 0.0554], ["N", 0.0, 0.5, 0.0678], ["N", 0.1667, 0.8333, 0.0678], ["N", 0.0, 0.0, 0.0678], ["N", 0.1667, 0.3333, 0.0678], ["N", 0.3333, 0.6667, 0.0678], ["N", 0.3333, 0.1667, 0.0678], ["N", 0.5, 0.5, 0.0678], ["N", 0.6667, 0.8333, 0.0678], ["N", 0.5, 0.0, 0.0678], ["N", 0.6667, 0.3333, 0.0678], ["N", 0.8333, 0.6667, 0.0678], ["N", 0.8333, 0.1667, 0.0678], ["Ga", 0.0, 0.5, 0.1088], ["Ga", 0.1667, 0.8333, 0.1088], ["Ga", 0.0, 0.0, 0.1088], ["Ga", 0.1667, 0.3333, 0.1088], ["Ga", 0.3333, 0.6667, 0.1088], ["Ga", 0.3333, 0.1667, 0.1088], ["Ga", 0.5, 0.5, 0.1088], ["Ga", 0.6667, 0.8333, 0.1088], ["Ga", 0.5, 0.0, 0.1088], ["Ga", 0.6667, 0.3333, 0.1088], ["Ga", 0.8333, 0.6667, 0.1088], ["Ga", 0.8333, 0.1667, 0.1088], ["N", 0.1667, 0.6667, 0.1223], ["N", 0.3333, 1.0, 0.1223], ["N", 0.1667, 0.1667, 0.1223], ["N", 0.3333, 0.5, 0.1223], ["N", 0.5, 0.8333, 0.1223], ["N", 0.5, 0.3333, 0.1223], ["N", 0.6667, 0.6667, 0.1223], ["N", 0.8333, 1.0, 0.1223], ["N", 0.6667, 0.1667, 0.1223], ["N", 0.8333, 0.5, 0.1223], ["N", 0.0, 0.8333, 0.1223], ["N", 1.0, 0.3333, 0.1223], ["Ga", 0.1667, 0.6667, 0.1633], ["Ga", 0.3333, 1.0, 0.1633], ["Ga", 0.1667, 0.1667, 0.1633], ["Ga", 0.3333, 0.5, 0.1633], ["Ga", 0.5, 0.8333, 0.1633], ["Ga", 0.5, 0.3333, 0.1633], ["Ga", 0.6667, 0.6667, 0.1633], ["Ga", 0.8333, 1.0, 0.1633], ["Ga", 0.6667, 0.1667, 0.1633], ["Ga", 0.8333, 0.5, 0.1633], ["Ga", 0.0, 0.8333, 0.1633], ["Ga", 1.0, 0.3333, 0.1633], ["N", 0.0, 0.5, 0.1767], ["N", 0.1667, 0.8333, 0.1767], ["N", 0.0, 0.0, 0.1767], ["N", 0.1667, 0.3333, 0.1767], ["N", 0.3333, 0.6667, 0.1767], ["N", 0.3333, 0.1667, 0.1767], ["N", 0.5, 0.5, 0.1767], ["N", 0.6667, 0.8333, 0.1767], ["N", 0.5, 0.0, 0.1767], ["N", 0.6667, 0.3333, 0.1767], ["N", 0.8333, 0.6667, 0.1767], ["N", 0.8333, 0.1667, 0.1767], ["Ga", 0.0, 0.5, 0.2177], ["Ga", 0.1667, 0.8333, 0.2177], ["Ga", 0.0, 0.0, 0.2177], ["Ga", 0.1667, 0.3333, 0.2177], ["Ga", 0.3333, 0.6667, 0.2177], ["Ga", 0.3333, 0.1667, 0.2177], ["Ga", 0.5, 0.5, 0.2177], ["Ga", 0.6667, 0.8333, 0.2177], ["Ga", 0.5, 0.0, 0.2177], ["Ga", 0.6667, 0.3333, 0.2177], ["Ga", 0.8333, 0.6667, 0.2177], ["Ga", 0.8333, 0.1667, 0.2177], ["N", 0.1667, 0.6667, 0.2311], ["N", 0.3333, 1.0, 0.2311], ["N", 0.1667, 0.1667, 0.2311], ["N", 0.3333, 0.5, 0.2311], ["N", 0.5, 0.8333, 0.2311], ["N", 0.5, 0.3333, 0.2311], ["N", 0.6667, 0.6667, 0.2311], ["N", 0.8333, 1.0, 0.2311], ["N", 0.6667, 0.1667, 0.2311], ["N", 0.8333, 0.5, 0.2311], ["N", 0.0, 0.8333, 0.2311], ["N", 1.0, 0.3333, 0.2311], ["H", 0.3333, 1.0, 0.2525], ["H", 0.1667, 0.1667, 0.2525], ["H", 0.3333, 0.5, 0.2525], ["H", 0.5, 0.8333, 0.2525], ["H", 0.6667, 0.6667, 0.2525], ["H", 0.6667, 0.1667, 0.2525], ["H", 0.8333, 0.5, 0.2525], ["H", 0.0, 0.8333, 0.2525], ["H", 1.0, 0.3333, 0.2525], ["O", 0.717, 0.879, 0.7026], ["O", 0.1123, 0.4259, 0.8446], ["O", 0.3472, 0.4636, 0.6723], ["O", 0.2963, 0.6225, 0.9615], ["La", 0.748, 0.5185, 0.8346], ["O", 0.5306, 0.2845, 0.6688], ["O", 0.3679, 0.8977, 0.9018], ["O", 0.1633, 0.4446, 0.7631], ["N", 0.2127, 0.1821, 0.6731], ["O", 0.4222, 0.2109, 0.8727], ["O", 0.154, 0.6928, 0.9257], ["Si", 0.6785, 0.8093, 0.8166], ["Si", 0.171, 0.3192, 0.8481], ["O", 0.6434, 0.3424, 0.9625], ["Si", 0.6553, 0.9827, 0.7007], ["N", 0.0054, 0.2497, 0.6588], ["La", 0.465, 0.1269, 0.9144], ["Si", 0.3052, 0.3212, 0.6942], ["O", 0.3961, 0.9329, 0.8036], ["Si", 0.357, 0.3138, 0.947], ["O", 0.1404, 0.9436, 0.714], ["Si", 0.6961, 0.6153, 0.6439], ["O", 0.8218, 0.2429, 0.7715], ["O", 0.4907, 0.6412, 0.7533], ["Si", 0.9548, 0.0275, 0.9296], ["O", 0.7206, 0.0994, 0.726], ["O", 0.0436, 0.671, 0.7458], ["O", 0.0095, 0.531, 0.6262], ["N", 0.0804, 0.4251, 0.9204], ["O", 0.7065, 0.6952, 0.83], ["O", 0.6503, 0.6206, 0.6756], ["O", 0.5938, 0.7048, 0.9005], ["O", 0.0504, 0.0588, 0.6286], ["O", 0.7656, 0.9479, 0.8386], ["N", 0.0183, 0.0316, 0.962], ["N", 0.0432, 0.9459, 0.9162], ["O", 0.7777, 0.1668, 0.6252], ["Si", 0.6658, 0.6139, 0.8967], ["Si", 0.7185, 0.0519, 0.9441], ["O", 0.0189, 0.4917, 0.964], ["O", 0.8305, 0.7026, 0.8856], ["Si", 0.7085, 0.5194, 0.7682], ["N", 0.9995, 0.8884, 0.7604], ["O", 0.0032, 0.164, 0.9092], ["La", 0.328, 0.3657, 0.7762], ["N", 0.8588, 0.6112, 0.7869], ["O", 0.9307, 0.0916, 0.7545], ["O", 0.3069, 0.9667, 0.6702], ["O", 0.3715, 0.6165, 0.626], ["Si", 0.426, 0.9683, 0.7714], ["Si", 0.143, 0.3179, 0.9106], ["O", 0.2181, 0.3197, 0.9399], ["O", 0.2119, 0.6472, 0.8758], ["O", 0.5669, 0.471, 0.7842], ["O", 0.8483, 0.6195, 0.9633], ["Si", 0.9894, 0.8454, 0.8863], ["Si", 0.3445, 0.0024, 0.6385], ["Si", 0.9375, 0.5379, 0.6546], ["La", 0.5919, 0.8915, 0.8853], ["Si", 0.9394, 0.0164, 0.8384], ["La", 0.676, 0.4283, 0.7009], ["Si", 0.3886, 0.8004, 0.8213], ["O", 0.6393, 0.8854, 0.6286], ["O", 0.0203, 0.1736, 0.849], ["O", 0.1583, 0.8688, 0.9626], ["La", 0.5102, 0.6667, 0.7056], ["N", 0.3095, 0.1438, 0.9566], ["N", 0.7307, 0.8548, 0.7811], ["O", 0.8595, 0.3792, 0.6695], ["O", 0.4898, 0.0047, 0.6268], ["La", 0.061, 0.9167, 0.6694], ["O", 0.4889, 0.8737, 0.7583], ["O", 0.2119, 0.3337, 0.7195], ["N", 0.2231, 0.6694, 0.8178], ["O", 0.6738, 0.5292, 0.923], ["O", 0.977, 0.0152, 0.8056], ["La", 0.0295, 0.5252, 0.7884], ["Si", 0.685, 0.2617, 0.7769], ["Si", 0.863, 0.1837, 0.7438], ["O", 0.2014, 0.8905, 0.623], ["O", 0.4299, 0.3299, 0.9168], ["Si", 0.9323, 0.713, 0.7576], ["O", 0.2855, 0.9338, 0.7535], ["Si", 0.1617, 0.572, 0.9425], ["N", 0.8497, 0.2066, 0.9575], ["O", 0.2189, 0.5701, 0.7128], ["O", 0.5389, 0.1305, 0.7676], ["O", 0.4538, 0.3833, 0.7112], ["Si", 0.9275, 0.3605, 0.9402], ["O", 0.0326, 0.67, 0.6746], ["O", 0.7002, 0.3784, 0.7527], ["O", 0.4543, 0.4451, 0.9655], ["O", 0.6491, 0.3163, 0.6203], ["O", 0.2711, 0.329, 0.823], ["N", 0.5172, 0.4686, 0.6283], ["Si", 0.2151, 0.7666, 0.8958], ["O", 0.7071, 0.3271, 0.8071], ["Si", 0.3666, 0.4805, 0.6388], ["O", 0.8304, 0.4163, 0.9259], ["Si", 0.1405, 0.424, 0.7294], ["O", 0.1072, 0.8042, 0.8806], ["Si", 0.8535, 0.2331, 0.6593], ["O", 0.4854, 0.8764, 0.6998], ["N", 0.2516, 0.3444, 0.8812], ["Si", 0.1311, 0.5814, 0.8465], ["Si", 0.7514, 0.4826, 0.9451], ["O", 0.6494, 0.0845, 0.9168], ["N", 0.5091, 0.7595, 0.8073], ["O", 0.3768, 0.1612, 0.6248], ["O", 0.7856, 0.9597, 0.929], ["La", 0.2388, 0.785, 0.7089], ["Si", 0.642, 0.0208, 0.6393], ["O", 0.791, 0.5415, 0.6503], ["Si", 0.4103, 0.3425, 0.8829], ["N", 0.608, 0.949, 0.9691], ["Si", 0.1157, 0.2036, 0.6483], ["O", 0.9828, 0.928, 0.8587], ["O", 0.9733, 0.5505, 0.84], ["Si", 0.9058, 0.9603, 0.7747], ["O", 0.7718, 0.6282, 0.74], ["N", 0.7867, 0.7446, 0.6212], ["O", 0.2403, 0.1464, 0.7576], ["O", 0.4537, 0.8636, 0.8512], ["N", 0.6985, 0.0887, 0.6715], ["O", 0.5626, 0.4857, 0.8739], ["Si", 0.5217, 0.3099, 0.6368], ["O", 0.9702, 0.3207, 0.7256], ["Si", 0.169, 0.9907, 0.7469], ["Si", 0.5521, 0.7788, 0.7724], ["Si", 0.1389, 0.9905, 0.9494], ["O", 0.2301, 0.3357, 0.6249]]}, "structure_after_r2scan": {"lattice_angstrom": [[9.567, 5.524, 0.0], [-9.567, 5.524, 0.0], [0.0, 0.0, 47.726]], "sites_fractional": [["Ga", 0.003, 0.5082, 0.5894], ["Ga", 0.1707, 0.8357, 0.5865], ["Ga", 0.0074, 0.0059, 0.5911], ["Ga", 0.1735, 0.335, 0.586], ["Ga", 0.3442, 0.6647, 0.589], ["Ga", 0.3379, 0.1661, 0.5844], ["Ga", 0.5075, 0.4989, 0.5856], ["Ga", 0.6858, 0.8297, 0.5958], ["Ga", 0.5027, 0.997, 0.5841], ["Ga", 0.6715, 0.3343, 0.5837], ["Ga", 0.8308, 0.6771, 0.5887], ["Ga", 0.8342, 0.168, 0.5876], ["N", 0.1754, 0.6688, 0.5757], ["N", 0.3385, 0.001, 0.5726], ["N", 0.1709, 0.1672, 0.5741], ["N", 0.3379, 0.4981, 0.5734], ["N", 0.5062, 0.8314, 0.5755], ["N", 0.5013, 0.3318, 0.5721], ["N", 0.6625, 0.666, 0.5724], ["N", 0.8396, 0.002, 0.577], ["N", 0.6694, 0.1649, 0.5726], ["N", 0.838, 0.5089, 0.5748], ["N", 0.0046, 0.8391, 0.5752], ["N", 0.0037, 0.3374, 0.5765], ["Ga", 0.1688, 0.667, 0.5342], ["Ga", 0.334, 0.9998, 0.5323], ["Ga", 0.1659, 0.1656, 0.5332], ["Ga", 0.3346, 0.5006, 0.533], ["Ga", 0.5016, 0.8314, 0.5346], ["Ga", 0.4999, 0.3339, 0.5321], ["Ga", 0.666, 0.6676, 0.533], ["Ga", 0.8328, 0.998, 0.5352], ["Ga", 0.6669, 0.1659, 0.5323], ["Ga", 0.835, 0.5032, 0.5337], ["Ga", 0.9999, 0.8344, 0.5341], ["Ga", 0.0, 0.3341, 0.534], ["N", 0.0, 0.5, 0.5201], ["N", 0.1667, 0.8333, 0.5201], ["N", 0.0, 0.0, 0.5201], ["N", 0.1667, 0.3333, 0.5201], ["N", 0.3333, 0.6667, 0.5201], ["N", 0.3333, 0.1667, 0.5201], ["N", 0.5, 0.5, 0.5201], ["N", 0.6667, 0.8333, 0.5201], ["N", 0.5, 0.0, 0.5201], ["N", 0.6667, 0.3333, 0.5201], ["N", 0.8333, 0.6667, 0.5201], ["N", 0.8333, 0.1667, 0.5201], ["Ga", 0.0, 0.5, 0.4791], ["Ga", 0.1667, 0.8333, 0.4791], ["Ga", 0.0, 0.0, 0.4791], ["Ga", 0.1667, 0.3333, 0.4791], ["Ga", 0.3333, 0.6667, 0.4791], ["Ga", 0.3333, 0.1667, 0.4791], ["Ga", 0.5, 0.5, 0.4791], ["Ga", 0.6667, 0.8333, 0.4791], ["Ga", 0.5, 0.0, 0.4791], ["Ga", 0.6667, 0.3333, 0.4791], ["Ga", 0.8333, 0.6667, 0.4791], ["Ga", 0.8333, 0.1667, 0.4791], ["N", 0.1667, 0.6667, 0.4656], ["N", 0.3333, 1.0, 0.4656], ["N", 0.1667, 0.1667, 0.4656], ["N", 0.3333, 0.5, 0.4656], ["N", 0.5, 0.8333, 0.4656], ["N", 0.5, 0.3333, 0.4656], ["N", 0.6667, 0.6667, 0.4656], ["N", 0.8333, 1.0, 0.4656], ["N", 0.6667, 0.1667, 0.4656], ["N", 0.8333, 0.5, 0.4656], ["N", 0.0, 0.8333, 0.4656], ["N", 1.0, 0.3333, 0.4656], ["Ga", 0.1667, 0.6667, 0.4246], ["Ga", 0.3333, 1.0, 0.4246], ["Ga", 0.1667, 0.1667, 0.4246], ["Ga", 0.3333, 0.5, 0.4246], ["Ga", 0.5, 0.8333, 0.4246], ["Ga", 0.5, 0.3333, 0.4246], ["Ga", 0.6667, 0.6667, 0.4246], ["Ga", 0.8333, 1.0, 0.4246], ["Ga", 0.6667, 0.1667, 0.4246], ["Ga", 0.8333, 0.5, 0.4246], ["Ga", 0.0, 0.8333, 0.4246], ["Ga", 1.0, 0.3333, 0.4246], ["N", 0.0, 0.5, 0.4112], ["N", 0.1667, 0.8333, 0.4112], ["N", 0.0, 0.0, 0.4112], ["N", 0.1667, 0.3333, 0.4112], ["N", 0.3333, 0.6667, 0.4112], ["N", 0.3333, 0.1667, 0.4112], ["N", 0.5, 0.5, 0.4112], ["N", 0.6667, 0.8333, 0.4112], ["N", 0.5, 0.0, 0.4112], ["N", 0.6667, 0.3333, 0.4112], ["N", 0.8333, 0.6667, 0.4112], ["N", 0.8333, 0.1667, 0.4112], ["Ga", 0.0, 0.5, 0.3702], ["Ga", 0.1667, 0.8333, 0.3702], ["Ga", 0.0, 0.0, 0.3702], ["Ga", 0.1667, 0.3333, 0.3702], ["Ga", 0.3333, 0.6667, 0.3702], ["Ga", 0.3333, 0.1667, 0.3702], ["Ga", 0.5, 0.5, 0.3702], ["Ga", 0.6667, 0.8333, 0.3702], ["Ga", 0.5, 0.0, 0.3702], ["Ga", 0.6667, 0.3333, 0.3702], ["Ga", 0.8333, 0.6667, 0.3702], ["Ga", 0.8333, 0.1667, 0.3702], ["N", 0.1667, 0.6667, 0.3568], ["N", 0.3333, 1.0, 0.3568], ["N", 0.1667, 0.1667, 0.3568], ["N", 0.3333, 0.5, 0.3568], ["N", 0.5, 0.8333, 0.3568], ["N", 0.5, 0.3333, 0.3568], ["N", 0.6667, 0.6667, 0.3568], ["N", 0.8333, 1.0, 0.3568], ["N", 0.6667, 0.1667, 0.3568], ["N", 0.8333, 0.5, 0.3568], ["N", 0.0, 0.8333, 0.3568], ["N", 1.0, 0.3333, 0.3568], ["H", 0.3333, 1.0, 0.3354], ["H", 0.1667, 0.1667, 0.3354], ["H", 0.3333, 0.5, 0.3354], ["H", 0.5, 0.8333, 0.3354], ["H", 0.6667, 0.6667, 0.3354], ["H", 0.6667, 0.1667, 0.3354], ["H", 0.8333, 0.5, 0.3354], ["H", 0.0, 0.8333, 0.3354], ["H", 1.0, 0.3333, 0.3354], ["Ga", 0.9961, 0.5025, 0.0033], ["Ga", 0.163, 0.8387, 0.0002], ["Ga", 0.9917, 0.0031, 0.0005], ["Ga", 0.1656, 0.3307, 0.006], ["Ga", 0.3245, 0.6624, 0.9997], ["Ga", 0.3336, 0.1619, 0.9979], ["Ga", 0.4954, 0.497, 0.0013], ["Ga", 0.6544, 0.8482, 0.9976], ["Ga", 0.5101, 0.993, 0.9989], ["Ga", 0.6599, 0.3329, 0.001], ["Ga", 0.8314, 0.666, 0.9994], ["Ga", 0.8305, 0.1724, 0.9977], ["N", 0.1621, 0.6709, 0.0134], ["N", 0.3401, 0.9998, 0.0119], ["N", 0.1681, 0.1649, 0.014], ["N", 0.3292, 0.5, 0.0144], ["N", 0.485, 0.8207, 0.0157], ["N", 0.4933, 0.3291, 0.0145], ["N", 0.6631, 0.6735, 0.0103], ["N", 0.828, 0.0053, 0.0132], ["N", 0.6659, 0.1699, 0.0135], ["N", 0.8283, 0.4981, 0.0147], ["N", 0.9938, 0.8351, 0.0137], ["N", 0.9994, 0.3342, 0.0138], ["Ga", 0.1675, 0.6686, 0.0544], ["Ga", 0.3357, 0.0005, 0.0533], ["Ga", 0.1676, 0.1651, 0.0549], ["Ga", 0.3341, 0.5017, 0.0551], ["Ga", 0.4985, 0.832, 0.055], ["Ga", 0.4988, 0.3318, 0.0546], ["Ga", 0.6669, 0.6692, 0.0529], ["Ga", 0.8322, 0.0006, 0.0538], ["Ga", 0.6665, 0.1669, 0.054], ["Ga", 0.8318, 0.4996, 0.055], ["Ga", 0.9989, 0.8331, 0.0542], ["Ga", 0.9981, 0.3322, 0.055], ["N", 0.0, 0.5, 0.0678], ["N", 0.1667, 0.8333, 0.0678], ["N", 0.0, 0.0, 0.0678], ["N", 0.1667, 0.3333, 0.0678], ["N", 0.3333, 0.6667, 0.0678], ["N", 0.3333, 0.1667, 0.0678], ["N", 0.5, 0.5, 0.0678], ["N", 0.6667, 0.8333, 0.0678], ["N", 0.5, 0.0, 0.0678], ["N", 0.6667, 0.3333, 0.0678], ["N", 0.8333, 0.6667, 0.0678], ["N", 0.8333, 0.1667, 0.0678], ["Ga", 0.0, 0.5, 0.1088], ["Ga", 0.1667, 0.8333, 0.1088], ["Ga", 0.0, 0.0, 0.1088], ["Ga", 0.1667, 0.3333, 0.1088], ["Ga", 0.3333, 0.6667, 0.1088], ["Ga", 0.3333, 0.1667, 0.1088], ["Ga", 0.5, 0.5, 0.1088], ["Ga", 0.6667, 0.8333, 0.1088], ["Ga", 0.5, 0.0, 0.1088], ["Ga", 0.6667, 0.3333, 0.1088], ["Ga", 0.8333, 0.6667, 0.1088], ["Ga", 0.8333, 0.1667, 0.1088], ["N", 0.1667, 0.6667, 0.1223], ["N", 0.3333, 1.0, 0.1223], ["N", 0.1667, 0.1667, 0.1223], ["N", 0.3333, 0.5, 0.1223], ["N", 0.5, 0.8333, 0.1223], ["N", 0.5, 0.3333, 0.1223], ["N", 0.6667, 0.6667, 0.1223], ["N", 0.8333, 1.0, 0.1223], ["N", 0.6667, 0.1667, 0.1223], ["N", 0.8333, 0.5, 0.1223], ["N", 0.0, 0.8333, 0.1223], ["N", 1.0, 0.3333, 0.1223], ["Ga", 0.1667, 0.6667, 0.1633], ["Ga", 0.3333, 1.0, 0.1633], ["Ga", 0.1667, 0.1667, 0.1633], ["Ga", 0.3333, 0.5, 0.1633], ["Ga", 0.5, 0.8333, 0.1633], ["Ga", 0.5, 0.3333, 0.1633], ["Ga", 0.6667, 0.6667, 0.1633], ["Ga", 0.8333, 1.0, 0.1633], ["Ga", 0.6667, 0.1667, 0.1633], ["Ga", 0.8333, 0.5, 0.1633], ["Ga", 0.0, 0.8333, 0.1633], ["Ga", 1.0, 0.3333, 0.1633], ["N", 0.0, 0.5, 0.1767], ["N", 0.1667, 0.8333, 0.1767], ["N", 0.0, 0.0, 0.1767], ["N", 0.1667, 0.3333, 0.1767], ["N", 0.3333, 0.6667, 0.1767], ["N", 0.3333, 0.1667, 0.1767], ["N", 0.5, 0.5, 0.1767], ["N", 0.6667, 0.8333, 0.1767], ["N", 0.5, 0.0, 0.1767], ["N", 0.6667, 0.3333, 0.1767], ["N", 0.8333, 0.6667, 0.1767], ["N", 0.8333, 0.1667, 0.1767], ["Ga", 0.0, 0.5, 0.2177], ["Ga", 0.1667, 0.8333, 0.2177], ["Ga", 0.0, 0.0, 0.2177], ["Ga", 0.1667, 0.3333, 0.2177], ["Ga", 0.3333, 0.6667, 0.2177], ["Ga", 0.3333, 0.1667, 0.2177], ["Ga", 0.5, 0.5, 0.2177], ["Ga", 0.6667, 0.8333, 0.2177], ["Ga", 0.5, 0.0, 0.2177], ["Ga", 0.6667, 0.3333, 0.2177], ["Ga", 0.8333, 0.6667, 0.2177], ["Ga", 0.8333, 0.1667, 0.2177], ["N", 0.1667, 0.6667, 0.2311], ["N", 0.3333, 1.0, 0.2311], ["N", 0.1667, 0.1667, 0.2311], ["N", 0.3333, 0.5, 0.2311], ["N", 0.5, 0.8333, 0.2311], ["N", 0.5, 0.3333, 0.2311], ["N", 0.6667, 0.6667, 0.2311], ["N", 0.8333, 1.0, 0.2311], ["N", 0.6667, 0.1667, 0.2311], ["N", 0.8333, 0.5, 0.2311], ["N", 0.0, 0.8333, 0.2311], ["N", 1.0, 0.3333, 0.2311], ["H", 0.3333, 1.0, 0.2525], ["H", 0.1667, 0.1667, 0.2525], ["H", 0.3333, 0.5, 0.2525], ["H", 0.5, 0.8333, 0.2525], ["H", 0.6667, 0.6667, 0.2525], ["H", 0.6667, 0.1667, 0.2525], ["H", 0.8333, 0.5, 0.2525], ["H", 0.0, 0.8333, 0.2525], ["H", 1.0, 0.3333, 0.2525], ["O", 0.7155, 0.8881, 0.703], ["O", 0.0856, 0.4199, 0.849], ["O", 0.3464, 0.4704, 0.6722], ["O", 0.292, 0.6273, 0.9617], ["La", 0.7441, 0.5303, 0.8351], ["O", 0.527, 0.2902, 0.6691], ["O", 0.3611, 0.904, 0.9018], ["O", 0.1548, 0.4543, 0.7625], ["N", 0.2096, 0.1897, 0.6735], ["O", 0.4194, 0.2223, 0.8712], ["O", 0.1501, 0.7002, 0.9264], ["Si", 0.6705, 0.8159, 0.8162], ["Si", 0.1589, 0.3251, 0.8487], ["O", 0.6424, 0.3455, 0.9628], ["Si", 0.6523, 0.9904, 0.7008], ["N", 0.0068, 0.2609, 0.6585], ["La", 0.4632, 0.1345, 0.912], ["Si", 0.3024, 0.3292, 0.6946], ["O", 0.3754, 0.923, 0.8044], ["Si", 0.3521, 0.315, 0.9465], ["O", 0.1375, 0.9542, 0.7146], ["Si", 0.6954, 0.6215, 0.6439], ["O", 0.8185, 0.248, 0.7713], ["O", 0.4853, 0.6489, 0.7527], ["Si", 0.9515, 0.0332, 0.9298], ["O", 0.7135, 0.1058, 0.7263], ["O", 0.0393, 0.6777, 0.7462], ["O", 0.0115, 0.5449, 0.6266], ["N", 0.0777, 0.4308, 0.921], ["O", 0.6984, 0.7047, 0.8311], ["O", 0.6507, 0.629, 0.6753], ["O", 0.5899, 0.7105, 0.9031], ["O", 0.0484, 0.0655, 0.6287], ["O", 0.7569, 0.9555, 0.8383], ["N", 0.016, 0.0373, 0.9623], ["N", 0.0381, 0.9508, 0.9163], ["O", 0.779, 0.1756, 0.6252], ["Si", 0.6596, 0.6187, 0.8975], ["Si", 0.7147, 0.0552, 0.9439], ["O", 0.0148, 0.4961, 0.9642], ["O", 0.8248, 0.7063, 0.887], ["Si", 0.7036, 0.5264, 0.7687], ["N", 0.9946, 0.8951, 0.7605], ["O", 0.9988, 0.1705, 0.91], ["La", 0.3232, 0.3786, 0.7763], ["N", 0.8533, 0.6211, 0.7872], ["O", 0.9259, 0.0977, 0.7542], ["O", 0.3046, 0.9745, 0.6708], ["O", 0.3713, 0.6217, 0.6259], ["Si", 0.4182, 0.9728, 0.773], ["Si", 0.1393, 0.3237, 0.9108], ["O", 0.2137, 0.3232, 0.9404], ["O", 0.2046, 0.6501, 0.8769], ["O", 0.5624, 0.4766, 0.7849], ["O", 0.8413, 0.6224, 0.9631], ["Si", 0.9829, 0.8496, 0.8864], ["Si", 0.3422, 0.0079, 0.639], ["Si", 0.936, 0.5466, 0.655], ["La", 0.5854, 0.8921, 0.8848], ["Si", 0.9302, 0.0188, 0.8382], ["La", 0.6727, 0.4351, 0.7015], ["Si", 0.3758, 0.7926, 0.8215], ["O", 0.6412, 0.8961, 0.6281], ["O", 0.0152, 0.1737, 0.8497], ["O", 0.1501, 0.8717, 0.9632], ["La", 0.5074, 0.6743, 0.7053], ["N", 0.3065, 0.146, 0.9563], ["N", 0.7246, 0.8616, 0.7809], ["O", 0.8595, 0.3879, 0.6697], ["O", 0.4879, 0.0099, 0.6273], ["La", 0.058, 0.927, 0.6707], ["O", 0.4815, 0.8814, 0.7584], ["O", 0.2091, 0.3434, 0.7197], ["N", 0.2125, 0.6567, 0.8191], ["O", 0.6648, 0.5266, 0.9228], ["O", 0.9692, 0.0191, 0.8056], ["La", 0.0157, 0.5235, 0.7895], ["Si", 0.6841, 0.269, 0.7778], ["Si", 0.8586, 0.1895, 0.7433], ["O", 0.2014, 0.8948, 0.6232], ["O", 0.4213, 0.3316, 0.916], ["Si", 0.9276, 0.7199, 0.7579], ["O", 0.2827, 0.9462, 0.7542], ["Si", 0.1574, 0.5778, 0.9425], ["N", 0.8447, 0.211, 0.9576], ["O", 0.2127, 0.577, 0.7117], ["O", 0.5346, 0.1356, 0.7721], ["O", 0.4506, 0.3906, 0.7115], ["Si", 0.9239, 0.365, 0.9401], ["O", 0.0257, 0.6782, 0.6755], ["O", 0.6941, 0.3829, 0.7535], ["O", 0.45, 0.444, 0.9655], ["O", 0.6453, 0.3178, 0.6207], ["O", 0.2585, 0.3459, 0.8229], ["N", 0.5168, 0.4745, 0.6283], ["Si", 0.2087, 0.7715, 0.896], ["O", 0.7223, 0.3433, 0.8074], ["Si", 0.3662, 0.4859, 0.6388], ["O", 0.8274, 0.421, 0.9257], ["Si", 0.1344, 0.4322, 0.7287], ["O", 0.1024, 0.8109, 0.8808], ["Si", 0.8539, 0.2421, 0.6593], ["O", 0.4831, 0.8835, 0.6994], ["N", 0.2453, 0.3502, 0.8813], ["Si", 0.1186, 0.5807, 0.8481], ["Si", 0.7466, 0.4849, 0.9448], ["O", 0.644, 0.0869, 0.9169], ["N", 0.5016, 0.7632, 0.8066], ["O", 0.3743, 0.1661, 0.625], ["O", 0.7824, 0.964, 0.9293], ["La", 0.2368, 0.7945, 0.7101], ["Si", 0.6425, 0.03, 0.6394], ["O", 0.7882, 0.546, 0.6496], ["Si", 0.4038, 0.3506, 0.8822], ["N", 0.6088, 0.9533, 0.9697], ["Si", 0.1143, 0.2109, 0.6484], ["O", 0.9691, 0.9277, 0.8589], ["O", 0.9651, 0.5619, 0.8423], ["Si", 0.8996, 0.9661, 0.7745], ["O", 0.7663, 0.6326, 0.74], ["N", 0.7859, 0.7515, 0.6212], ["O", 0.2335, 0.1562, 0.7584], ["O", 0.4424, 0.8552, 0.8515], ["N", 0.6989, 0.0972, 0.6715], ["O", 0.5551, 0.4955, 0.8743], ["Si", 0.5197, 0.315, 0.6371], ["O", 0.9647, 0.3255, 0.7247], ["Si", 0.1645, 0.0007, 0.7477], ["Si", 0.5465, 0.7865, 0.7719], ["Si", 0.1344, 0.994, 0.9491], ["O", 0.2305, 0.341, 0.6249]]}, "definitions": "The barrier for holes is the channel's valence edge less the insulator's, and that for electrons is the insulator's conduction edge less the channel's. By our own rule, the glass's valence edge passes over one filled level for every 20 anions, which in oxides usually puts it 0.2 to 0.7 eV under the highest, and with nitrogen can put it further. Its conduction edge passes over up to as many empty levels that are spread over fewer than ten atoms.", "run_times": ["r²SCAN and HSE06 on the channel's crystal (4 atoms): 11 s on 16 vCPUs (Intel Xeon).", "melt, quench and vibrations of the glass with PET-MAD, 6 runs (109 atoms): 843 to 1,256 s each on 4 vCPUs (Intel Xeon).", "r²SCAN relaxation of the glass in the DFT code, 6 runs (109 atoms): 175 to 300 s each on 16 vCPUs (AMD EPYC, Intel Xeon).", "levels of the glass in the DFT code, once with HSE06 and twice with dielectric-dependent PBE0, 6 runs (109 atoms): 195 to 388 s each on 16 vCPUs (AMD EPYC, Intel Xeon).", "melt and quench of the insulator on the channel with PET-MAD, 10 runs (299 atoms): 938 to 2,266 s each on 16 vCPUs (AMD EPYC, Intel Xeon).", "r²SCAN relaxation of the stack in the DFT code, 10 runs (389 atoms): 418 to 1,107 s each on 16 vCPUs (AMD EPYC, Intel Xeon)."]}